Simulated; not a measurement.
{"formula": "Bi2Ir2O7", "space_group": "Fd-3m", "property": "phonon-limited electrical resistivity", "method": {"name": "An attempt at harmonic phonons and their coupling to the electrons by linear response in r²SCAN, without spin–orbit coupling", "program": "dft", "known_error": "In our tests, several metals that have been made had an imaginary phonon in PBEsol, and of the 48 that didn't, three had one in r²SCAN."}, "structure": {"origin_choice": 2, "cell": {"a": 10.333}, "sites": [["Bi", "16c", 0, 0, 0], ["Ir", "16d", 0.5, 0.5, 0.5], ["O", "8a", 0.125, 0.125, 0.125], ["O", "48f", 0.4191, 0.125, 0.125]], "relaxed_in": "r²SCAN", "starting_structure": "a calculated one from the Materials Project"}, "values": {"resistivity_300K_microohm_cm": null}, "ground_state": {"method": "r²SCAN", "program": "dft", "energy_above_hull_meV_per_atom": 0, "magnetic_order": "none"}, "notes_on_the_results": {"notes": ["No value is given. In r²SCAN it has an imaginary harmonic phonon, of 1.6i meV at q = (0.5, 0.5, 0.5) in the reciprocal axes of the cell that is given, which is small enough to be an error of the meshes or the functional. In that phonon, Bi has 91% of the atoms' mean square displacement. Of the mean square motion between Bi and its nearest neighbours (O), nearly all is across the bonds. There were 2 runs, in which the phonons' mesh, the k-points and the Fermi surface's mesh stood for supercells of the following widths. At 15, 29 and 88 Å, a calculated phonon was imaginary, at 1.6i meV. At 15, 44 and 88 Å, the same happened. Spin–orbit coupling is left out, which may matter with Bi and Ir."]}, "run_times": {"this_property": ["r²SCAN single point, 2 runs (22 atoms): 9 s (4×4×4 k-mesh) and 16 s (7×7×7 k-mesh) on 4 vCPUs (AMD EPYC).", "r²SCAN relaxation (22 atoms, 5×5×5 k-mesh, 3 steps): 9 s on 16 vCPUs (AMD EPYC).", "r²SCAN DFPT electron–phonon coupling with its ground state, Boltzmann resistivity and Eliashberg equations, stopped early after an imaginary phonon, 2 runs (22 atoms, 2×2×2 q-mesh): 26 min (4×4×4 k-mesh) and 51 min (6×6×6 k-mesh) on 60 vCPUs (Intel Xeon).", "Together these used 77 vCPU-hours."]}}